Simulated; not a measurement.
{"formula": "C12H14N2O3", "space_group": "P-1", "property": "relaxed structure and formation energy", "method": {"name": "r²SCAN+rVV10", "program": "dft", "known_error": "On molecular and organic crystals with hydrogen in our tests, none with a Hubbard U, it put 14 formation energies 0.1 eV per atom below their measured enthalpies, and made volumes 5% too small, on average. Its competing phases and elements may have used any of our builds. Put on one zero, their energies agreed within 0.13 meV per atom in nine of ten, but about one magnetic run in fifty ended in another state."}, "notes": ["The hull is built from a list of measured and predicted phases of these elements, in the same method. Most of those were relaxed by a learned potential and then loosely by DFT, which in a few left the potential's cell as it was.", "The formation energy leaves out zero-point energy, which matters with so much hydrogen.", "The cohesive energy is relative to free atoms, and not to free molecules.", "An organic compound can lie far above the hull and still keep, since its bonds change only over high barriers.", "The groups are judged by their atoms' distances, and leave out bonds to metals.", "A label such as C1 counts that element's sites, in the structure's order.", "The formation energy is relative to graphite, H₂ molecules, O₂ molecules and N₂ molecules.", "Our list of phases has no other structure of this formula, so none was compared.", "In a crystal of molecules, the gap in r²SCAN+rVV10 was typically 35 to 45% narrower than by G₀W₀ in our tests."], "caution": "Some of these results are doubtful; see the notes after them.", "structure": {"cell": {"a": 5.312, "b": 10.093, "c": 10.085, "alpha": 81.42, "beta": 78.33, "gamma": 84.87}, "sites": [["C", "2i", 0.0228, 0.4035, 0.2657], ["C", "2i", 0.0406, 0.6476, 0.2324], ["C", "2i", 0.1301, 0.3462, 0.8601], ["C", "2i", 0.1201, 0.5173, 0.2937], ["C", "2i", 0.0982, 0.8885, 0.1706], ["C", "2i", 0.125, 0.7817, 0.4021], ["C", "2i", 0.153, 0.5852, 0.82], ["C", "2i", 0.2288, 0.4596, 0.884], ["C", "2i", 0.3081, 0.0038, 0.3216], ["C", "2i", 0.3064, 0.981, 0.1761], ["C", "2i", 0.337, 0.8694, 0.4103], ["C", "2i", 0.33, 0.4943, 0.3716], ["H", "2i", 0.0635, 0.1692, 0.5588], ["H", "2i", 0.0927, 0.0615, 0.7983], ["H", "2i", 0.0937, 0.3059, 0.3084], ["H", "2i", 0.137, 0.685, 0.465], ["H", "2i", 0.1174, 0.8665, 0.0662], ["H", "2i", 0.1254, 0.0563, 0.3623], ["H", "2i", 0.1953, 0.2501, 0.9088], ["H", "2i", 0.2748, 0.0763, 0.1128], ["H", "2i", 0.3253, 0.8816, 0.5174], ["H", "2i", 0.3655, 0.4514, 0.9514], ["H", "2i", 0.4505, 0.579, 0.366], ["H", "2i", 0.4623, 0.0683, 0.322], ["H", "2i", 0.5245, 0.8181, 0.3765], ["H", "2i", 0.4941, 0.9365, 0.1309], ["O", "2i", 0.1681, 0.8141, 0.7973], ["O", "2i", 0.3796, 0.386, 0.4359], ["O", "2i", 0.4226, 0.6916, 0.9159], ["N", "2i", 0.1258, 0.7618, 0.2604], ["N", "2i", 0.2542, 0.7037, 0.8456]], "relaxed_in": "r²SCAN+rVV10", "before_relaxation": {"source": "a measured one from the Crystallography Open Database", "space_group": "P-1", "cell": {"a": 5.686, "b": 10.102, "c": 10.221, "alpha": 80.77, "beta": 80.73, "gamma": 86.03}, "sites": [["C", "2i", 0.0235, 0.4104, 0.263], ["C", "2i", 0.0534, 0.6529, 0.2304], ["C", "2i", 0.1174, 0.3371, 0.8567], ["C", "2i", 0.1255, 0.5226, 0.2887], ["C", "2i", 0.1293, 0.8926, 0.1661], ["C", "2i", 0.1313, 0.7868, 0.3974], ["C", "2i", 0.1479, 0.5745, 0.8197], ["C", "2i", 0.2181, 0.449, 0.8809], ["C", "2i", 0.3053, 0.0104, 0.3225], ["C", "2i", 0.3178, 0.9866, 0.1793], ["C", "2i", 0.3194, 0.878, 0.4147], ["C", "2i", 0.3268, 0.4978, 0.3659], ["H", "2i", 0.0258, 0.1705, 0.5768], ["H", "2i", 0.0316, 0.0672, 0.812], ["H", "2i", 0.0775, 0.323, 0.3003], ["H", "2i", 0.1423, 0.6992, 0.4549], ["H", "2i", 0.1462, 0.8734, 0.0738], ["H", "2i", 0.1507, 0.0572, 0.3515], ["H", "2i", 0.1691, 0.2518, 0.8987], ["H", "2i", 0.2952, 0.0712, 0.1206], ["H", "2i", 0.3019, 0.8901, 0.5089], ["H", "2i", 0.3366, 0.4396, 0.9392], ["H", "2i", 0.4264, 0.5706, 0.362], ["H", "2i", 0.4289, 0.0645, 0.3298], ["H", "2i", 0.4712, 0.8336, 0.3926], ["H", "2i", 0.475, 0.9465, 0.1503], ["O", "2i", 0.1742, 0.8036, 0.8016], ["O", "2i", 0.3735, 0.3904, 0.4287], ["O", "2i", 0.4183, 0.6783, 0.9108], ["N", "2i", 0.153, 0.7655, 0.2568], ["N", "2i", 0.254, 0.693, 0.8456]]}}, "values": {"formation_energy_eV_per_atom": -0.14, "energy_above_hull_meV_per_atom": 289, "cohesive_energy_eV_per_atom": 4.76, "band_gap_eV": 2.0, "gap_is_direct": false, "least_direct_gap_eV": 2.02, "density_g_per_cm3": 1.49, "volume_Å3_per_atom": 8.43, "magnetic_order": "none", "covalent_groups_of_non_metals_per_formula_unit": {"C12H14N2O3": 1}, "dimensions_of_bonding": 0, "is_polar": false, "nearest_neighbours_Å": {"C–H": 1.08, "C–O": 1.22, "O–N": 1.23, "C–N": 1.36, "C–C": 1.37}, "neighbours": {"C1, C3 and C8": "1 H at 1.08 Å and 2 C at 1.37 to 1.42 Å (C–C–C 120 to 122°)", "C2 and C7": "1 N at 1.36 to 1.43 Å and 2 C at 1.38 to 1.43 Å", "C4": "3 C (1 at 1.39, 1 at 1.43 and 1 at 1.47 Å)", "C5 and C6": "2 H at 1.09 to 1.10 Å (107 to 109° apart), 1 N at 1.47 Å and 1 C at 1.52 Å (N–C–C 110 to 112°)", "C9, C10 and C11": "2 H at 1.09 to 1.10 Å (107° apart) and 2 C at 1.52 Å (C–C–C 110 to 112°)", "C12": "1 H at 1.10 Å, 1 O at 1.22 Å and 1 C at 1.47 Å (O–C–C 123°)", "H1, H2, H3, H4, H5, H6, H7, H8, H9, H10, H11, H12, H13 and H14": "1 C at 1.08 to 1.10 Å", "O1 and O3": "1 N at 1.23 to 1.24 Å", "O2": "1 C at 1.22 Å", "N1": "3 C (1 at 1.36 and 2 at 1.47 Å)", "N2": "2 O at 1.23 and 1.24 Å (123° apart) and 1 C at 1.43 Å"}, "lowest_mixture_of_other_formulas": [{"formula": "NH3·H2O", "space_group": "Pbca", "share_of_atoms": 0.452, "formation_energy_eV_per_atom": -0.675}, {"formula": "C", "share_of_atoms": 0.371}, {"formula": "H2O", "space_group": "R-3", "share_of_atoms": 0.097, "formation_energy_eV_per_atom": -1.067, "structure_is_from": "the Materials Project"}, {"formula": "CH4", "space_group": "I-43m", "share_of_atoms": 0.081, "formation_energy_eV_per_atom": -0.258, "structure_is_from": "the Materials Project"}], "energy_above_that_mixture_meV_per_atom": 289}, "measured": ["Measured at 295 K: a = 5.686 Å, b = 10.102 Å, c = 10.221 Å, α = 80.77°, β = 80.73° and γ = 86.03° (Acta Crystallographica E, 2009; COD 2223939). The relaxed volume is 8.5% smaller. In the measured cell, the relaxed fractional coordinates put every atom but H within 0.19 Å of its measured place, and every H within 0.36 Å. A measured place of H is often rough, above all where it was found with X-rays, which hardly see H and put it too near the atom that it is bonded to."], "notes_on_the_results": {"notes": ["DFT reaches this structure both by itself and after a learned potential has taken the relaxation's first steps. No distortion of lower symmetry was looked for, except any that an order of spins or orbitals brings, so the crystal may be unstable against one.", "Its volume ends 9% smaller and its cell's a ends 7% shorter than in the measured structure from which it began. The calculation leaves out thermal and zero-point expansion.", "The strongest bonds, judged by their lengths, form separate C₁₂H₁₄O₃N₂ groups, and the shortest contact between those is H–O at 2.21 Å. Between atoms other than H it is C–O at 3.11 Å.", "No moments survive from a start with parallel spins.", "The band gap is indirect, from the zone-boundary point k = (0.5, 0, 0.5) to a point near k = (0.37, 0.01, −0.12). The least direct gap lies at a point near k = (−0.46, 0.09, 0.32). Here k is in the reciprocal axes of the conventional cell."]}, "run_times": {"relaxation_and_ground_state": ["The learned potential PET-MAD, first guess at the structure, which DFT may not use (62 atoms): 78 s on 4 vCPUs (AMD EPYC).", "r²SCAN+rVV10 single point, 2 runs (62 atoms, 16 k-points, spin-polarised): 14 to 18 s each on 16 vCPUs.", "r²SCAN+rVV10 relaxation, 5 runs (62 atoms): from 8 s (12 k-points, 2 steps) to 28 s (16 k-points, 17 steps) on 16 vCPUs (AMD EPYC), summing to 85 s.", "r²SCAN+rVV10 single point with band energies, 3 runs (62 atoms, 20 k-points): from 11 s (bands at 15 k-points) to 23 s (bands at 92 k-points) on 16 vCPUs (AMD EPYC), summing to 55 s.", "Together these used 51 vCPU-minutes."]}}